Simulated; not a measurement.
{"molecule": "Mo(C2Me2)(CO)5", "what": "How (2-butyne)pentacarbonylmolybdenum ionises, takes up an electron and breaks into ions, in the gas", "formula": "C9H6MoO5", "ligands": {"C2Me2": "2-butyne", "CO": "carbonyl"}, "about": "Each species is calculated as one molecule in vacuum, in its lowest form found. Molecules are chosen to fill series, and some have never been made.", "series": ["The ions of Mo(CO)5L (L neutral), in the gas", "Ions by the loss of L from Mo(CO)5L (L neutral), in the gas", "Ions by the loss of CO from Mo(CO)5L (L neutral), in the gas"], "method": {"program": "PySCF 2.15.1, with density fitting. Our own code converges most of its orbitals, by direct minimisation, moves the atoms, and does some of its sums in a faster order.", "structures": "Relaxed in ωB97X-D3(BJ) and def2-TZVP (def2-SVP on C and H past 12 atoms), with core potentials beyond Kr, and with diffuse s and p functions for an anion. Differences of its forces gave the harmonic vibrations. Hirshfeld's charges and spins rest on spherical, spin-restricted Hartree–Fock atoms in their ground configurations, with fractional fillings.", "search": "A neutral's shapes, conformers and spins were searched with the learned potential OrbMol-v2, and then with DFT. Each ion was relaxed in its likely spins, first in def2-SVP, from the neutral's structure, from forms that the potential proposed and, with up to 8 atoms, from stretched and bent ones. It's the lowest form that any start reached, even if its bonds changed. Other isomers weren't searched for, and may lie lower.", "energies": "Differences of single points on those structures, with all electrons and scalar relativity (X2C), in x2c-TZVPPall with diffuse s, p and d functions (on H, x2c-TZVPall with a diffuse s). Each electronic state is the lowest found in ωB97X-D3(BJ), and the other methods start from it. Open shells are unrestricted, and so is a singlet where that was found to lower it. The main method is ωB97M-V, whose VV10 term is added after convergence, and B2GP-PLYP is a double hybrid. Each species has the spin that is lowest in ωB97M-V, unless all three other functionals put another lower. PBE0, and r²SCAN more so, tend to spread a hole or an extra electron too widely, which makes such ions too stable. An anion counts only if it holds its electron, in ωB97M-V and at its own structure, since the energy of one that doesn't depends on the basis.", "shared_terms": "Every method's value includes the same spin–orbit shift, from two-component X2C with Boettger's screening, in a split-valence basis, with 30% exact and 70% non-collinear Slater exchange, whose spin part is scaled where a transition metal's spin would otherwise change. In tests that scaling itself lowered a state by up to 0.14 eV (2% of an ionisation energy), and which states had it isn't recorded. The shift can also miss much of a degenerate level's lowering, which matters most in small radicals of heavy metals. Adiabatic values and thresholds are for 0 K, with the same unscaled zero-point energies. Vertical ones have none. An affinity is positive where the anion lies below the neutral.", "neutrals_whose_search_was_refined_in_PBE0-D3(BJ)_in_dft": ["Mo(C2Me2)(CO)5", "Mo(CO)5", "MeC≡CMe", "Mo(C2Me2)(CO)4", "CO"]}, "checks_against_measurements": ["On 24 measured vertical ionisation energies of transition metals' compounds (d⁰ and d¹⁰ halides and oxides, metallocenes and two carbonyls), ωB97M-V is off by a mean of 0.22 eV (2.3%), which passes the limit of 5% that was set beforehand, as do its trends. It had no case like this one, so this counts as unchecked.", "On 23 measured adiabatic ionisation energies of transition metals' compounds (small oxides, carbonyls, Cp compounds and three monofluorides), ωB97M-V is off by a mean of 0.22 eV (2.9%), which passes the limit of 5% that was set beforehand, as do its trends. It had no case like this one, so this counts as unchecked.", "On 36 measured adiabatic electron affinities of transition metals' compounds (mostly oxides and carbonyls, with only two halides), ωB97M-V is off by a mean of 0.20 eV (9.8%), which passes the limit of 12% that was set beforehand, as do its trends. It had no case like this one, so this counts as unchecked.", "On 14 measured vertical detachment energies (two thirds of them of metal halides' closed-shell anions), ωB97M-V is off by a mean of 0.13 eV (2.7%), but that is too few to judge. It gave no value for 1 more. Its mean signed error is -2.0%, and its largest is 0.22 eV. Its differences between related molecules are 17% off, and 5 of the 5 that are clearly not zero have the right sign. The other methods' mean errors are PBE0-D3(BJ) 11.1% on 14, r²SCAN-D4 15.0% on 14, B2GP-PLYP-D3(BJ) 5.4% on 14, CCSD(T) 1.2% on 14.", "On 16 measured thresholds of dissociative ionisation (of halomethanes, three hydrides and three carbonyls), ωB97M-V is off by a mean of 0.25 eV (2.1%), which passes the limit of 3% that was set beforehand, as do its trends. It had no case like this one, so this counts as unchecked.", "Vertical affinities and the other thresholds have no check of their own."], "check_of_the_search": "120 of these molecules, of up to 25 atoms, were drawn at random and calculated again from other starts, with twice the search. Of 63 main-group ones, 59 kept their ionisation energies and adiabatic affinity within 0.05 eV (about 0.5% of an ionisation energy), and in 1 a value changed by over 0.2 eV or only one search found the ion. Of 57 with a transition metal, 54 kept their ionisation energies and adiabatic affinity within 0.05 eV (about 0.5% of an ionisation energy), and in none a value changed by over 0.2 eV or only one search found the ion.", "check_in_a_second_code": "Psi4 1.11 repeated ωB97M-V's single points for 56 small molecules drawn at random, from its own first guess and with no search for the electronic state. Of 99 adiabatic ionisation energies and affinities, 88 agree within 0.02 eV (about 0.2% of an ionisation energy, or 1% of an affinity), and 9 differ by over 0.1 eV. In 8 of those Psi4's total energies are the higher, as they would be if it stopped in a higher state. The median difference is 0.3 meV. ", "doubts": ["Some of these results are doubtful; see the notes after them."], "ionisation": {"vertical_ionisation_energy": {"eV": {"ωB97M-V": 7.33, "PBE0-D3(BJ)": 7.56, "r²SCAN-D4": 7.62, "B2GP-PLYP-D3(BJ)": 7.7}, "agreement": "They agree on its sign, and span 0.37 eV (5% of ωB97M-V's).", "of_which_eV": {"spin–orbit": 0.0}}, "adiabatic_ionisation_energy": {"eV": {"ωB97M-V": 6.94, "PBE0-D3(BJ)": 7.22, "r²SCAN-D4": 7.35, "B2GP-PLYP-D3(BJ)": 7.36}, "agreement": "They agree on its sign, and span 0.42 eV (6% of ωB97M-V's).", "of_which_eV": {"zero-point": -0.01, "spin–orbit": 0.0}}, "the_ion's_relaxation_from_the_neutral's_structure_in_ωB97M-V_eV": -0.38, "the_orbital_that_is_emptied_in_ωB97M-V": {"percent_on": {"Mo 4d": 61, "C 2p": 19, "O 2p": 17}, "rms_radius_Å": 1.9, "without_that_electron_it_is_a": "doublet"}}, "attachment": {"adiabatic_electron_affinity": {"the_ion_is": "loosely held pieces", "eV": {"ωB97M-V": 0.76, "PBE0-D3(BJ)": 1.01, "r²SCAN-D4": 1.12, "B2GP-PLYP-D3(BJ)": 0.87}, "agreement": "They agree on its sign, and span 0.36 eV (47% of ωB97M-V's).", "of_which_eV": {"zero-point": 0.07, "spin–orbit": 0.0}}, "anion's_vertical_detachment_energy": {"the_ion_is": "loosely held pieces", "eV": {"ωB97M-V": 1.72, "PBE0-D3(BJ)": 1.88, "r²SCAN-D4": 1.92, "B2GP-PLYP-D3(BJ)": 1.78}, "agreement": "They agree on its sign, and span 0.20 eV (12% of ωB97M-V's).", "of_which_eV": {"spin–orbit": 0.0}}, "the_extra_electron's_orbital_in_the_relaxed_anion_in_ωB97M-V": {"percent_on": {"C 2p": 50, "O 2p": 20, "Mo 4d": 18, "beyond the free atoms' filled and partly filled shells": 6}, "rms_radius_Å": 2.3, "without_that_electron_it_is_a": "singlet"}, "notes": ["At the neutral's structure, Mo(C2Me2)(CO)5⁻ isn't bound in these calculations, so no vertical affinity is given.", "Mo(C2Me2)(CO)5⁻ has 2 stretched or broken Mo–C bonds (3.56 Å). Without the long bonds, its pieces are C5MoO5 (Hirshfeld charge -0.94) and C4H6 (Hirshfeld charge -0.06).", "A spectrum is unlikely to show the adiabatic value, since that form is so unlike the neutral, and a barrier may lie between them.", "In the search's def2-SVP, the lowest form with the neutral's bonds is a doublet 0.6 eV higher, which may not be a minimum.", "With its dipole of 4.3 D in ωB97M-V, the neutral may hold an electron very weakly at its own structure, farther out than these bases reach."]}, "breaking": {"a_threshold_is": "The least energy that an electron has to bring, for two parts at rest in their lowest forms. An ion can appear later than that, since no barrier or rate of breaking is calculated, and attachment happens only at the molecule's resonances, which aren't calculated either. A negative threshold means that the step gives out energy. To break a bond into neutrals or an ion pair, an electron usually has to excite the molecule first, which can take several eV more than the energy given. Only the breaks that are listed were calculated, and another, such as one within a ligand or the loss of H2 or HX, may need less.", "breaks": [{"parts": [{"species": "Mo(CO)5", "name": "pentacarbonylmolybdenum", "spins": {"Mo(CO)5": "singlet", "Mo(CO)5⁺": "doublet", "Mo(CO)5⁻": "doublet"}, "in_ωB97M-V_eV": {"adiabatic ionisation energy": 7.85, "adiabatic electron affinity": 1.77}}, {"species": "MeC≡CMe", "name": "2-butyne", "spins": {"MeC≡CMe": "singlet", "MeC≡CMe⁺": "doublet"}, "in_ωB97M-V_eV": {"adiabatic ionisation energy": 9.22}, "notes": ["No form of MeC≡CMe⁻ was found that holds its electron and lies less than 1 eV above MeC≡CMe, in ωB97X-D3(BJ) and without zero-point energy."]}], "thresholds": [{"bond dissociation energy at 0 K": "Mo(C2Me2)(CO)5 → Mo(CO)5 + MeC≡CMe", "eV": {"ωB97M-V": 1.09, "PBE0-D3(BJ)": 1.1, "r²SCAN-D4": 1.13, "B2GP-PLYP-D3(BJ)": 1.22}, "agreement": "They agree on its sign, and span 0.13 eV (12% of ωB97M-V's).", "of_which_eV": {"zero-point": -0.05, "spin–orbit": 0.0}}, {"dissociative ionisation": "e⁻ + Mo(C2Me2)(CO)5 → Mo(CO)5⁺ + MeC≡CMe + 2 e⁻", "eV": {"ωB97M-V": 8.95, "PBE0-D3(BJ)": 9.4, "r²SCAN-D4": 9.62, "B2GP-PLYP-D3(BJ)": 9.62}, "agreement": "They agree on its sign, and span 0.67 eV (7% of ωB97M-V's).", "of_which_eV": {"zero-point": -0.08, "spin–orbit": -0.01}, "dissociation_energy_of_Mo(C2Me2)(CO)5⁺_into_these_in_ωB97M-V_eV": 2.01}, {"dissociative ionisation": "e⁻ + Mo(C2Me2)(CO)5 → Mo(CO)5 + MeC≡CMe⁺ + 2 e⁻", "eV": {"ωB97M-V": 10.31, "PBE0-D3(BJ)": 10.21, "r²SCAN-D4": 10.12, "B2GP-PLYP-D3(BJ)": 10.57}, "agreement": "They agree on its sign, and span 0.45 eV (4% of ωB97M-V's).", "of_which_eV": {"zero-point": -0.16, "spin–orbit": 0.0}, "dissociation_energy_of_Mo(C2Me2)(CO)5⁺_into_these_in_ωB97M-V_eV": 3.38}, {"dissociative attachment": "e⁻ + Mo(C2Me2)(CO)5 → Mo(CO)5⁻ + MeC≡CMe", "eV": {"ωB97M-V": -0.68, "PBE0-D3(BJ)": -0.9, "r²SCAN-D4": -1.01, "B2GP-PLYP-D3(BJ)": -0.74}, "agreement": "They agree on its sign, and span 0.33 eV (49% of ωB97M-V's).", "of_which_eV": {"zero-point": -0.08, "spin–orbit": 0.0}, "dissociation_energy_of_Mo(C2Me2)(CO)5⁻_into_these_in_ωB97M-V_eV": 0.08}, {"ion pair": "e⁻ + Mo(C2Me2)(CO)5 → Mo(CO)5⁻ + MeC≡CMe⁺ + e⁻", "eV": {"ωB97M-V": 8.54, "PBE0-D3(BJ)": 8.21, "r²SCAN-D4": 7.97, "B2GP-PLYP-D3(BJ)": 8.61}, "agreement": "They agree on its sign, and span 0.64 eV (7% of ωB97M-V's).", "of_which_eV": {"zero-point": -0.19, "spin–orbit": 0.0}}]}, {"parts": [{"species": "Mo(C2Me2)(CO)4", "name": "(2-butyne)tetracarbonylmolybdenum", "spins": {"Mo(C2Me2)(CO)4": "singlet", "Mo(C2Me2)(CO)4⁺": "doublet", "Mo(C2Me2)(CO)4⁻": "doublet"}, "in_ωB97M-V_eV": {"adiabatic ionisation energy": 7.08, "adiabatic electron affinity": 0.71}}, {"species": "CO", "name": "carbon monoxide", "spins": {"CO": "singlet", "CO⁺": "doublet"}, "in_ωB97M-V_eV": {"adiabatic ionisation energy": 14.21}, "notes": ["No form of CO⁻ was found that holds its electron and lies less than 1 eV above CO, in ωB97X-D3(BJ) and without zero-point energy."]}], "thresholds": [{"bond dissociation energy at 0 K": "Mo(C2Me2)(CO)5 → Mo(C2Me2)(CO)4 + CO", "eV": {"ωB97M-V": 0.84, "PBE0-D3(BJ)": 0.98, "r²SCAN-D4": 1.08, "B2GP-PLYP-D3(BJ)": 1.04}, "agreement": "They agree on its sign, and span 0.24 eV (29% of ωB97M-V's).", "of_which_eV": {"zero-point": -0.08, "spin–orbit": 0.0}}, {"dissociative ionisation": "e⁻ + Mo(C2Me2)(CO)5 → Mo(C2Me2)(CO)4⁺ + CO + 2 e⁻", "eV": {"ωB97M-V": 7.92, "PBE0-D3(BJ)": 8.31, "r²SCAN-D4": 8.51, "B2GP-PLYP-D3(BJ)": 8.44}, "agreement": "They agree on its sign, and span 0.59 eV (7% of ωB97M-V's).", "of_which_eV": {"zero-point": -0.09, "spin–orbit": 0.0}, "dissociation_energy_of_Mo(C2Me2)(CO)5⁺_into_these_in_ωB97M-V_eV": 0.98}, {"dissociative ionisation": "e⁻ + Mo(C2Me2)(CO)5 → Mo(C2Me2)(CO)4 + CO⁺ + 2 e⁻", "eV": {"ωB97M-V": 15.05, "PBE0-D3(BJ)": 14.95, "r²SCAN-D4": 14.92, "B2GP-PLYP-D3(BJ)": 15.07}, "agreement": "They agree on its sign, and span 0.15 eV (1% of ωB97M-V's).", "of_which_eV": {"zero-point": -0.08, "spin–orbit": 0.0}, "dissociation_energy_of_Mo(C2Me2)(CO)5⁺_into_these_in_ωB97M-V_eV": 8.12}, {"dissociative attachment": "e⁻ + Mo(C2Me2)(CO)5 → Mo(C2Me2)(CO)4⁻ + CO", "eV": {"ωB97M-V": 0.13, "PBE0-D3(BJ)": 0.07, "r²SCAN-D4": 0.06, "B2GP-PLYP-D3(BJ)": 0.26}, "agreement": "They agree on its sign, and span 0.20 eV (154% of ωB97M-V's).", "of_which_eV": {"zero-point": -0.16, "spin–orbit": 0.0}, "dissociation_energy_of_Mo(C2Me2)(CO)5⁻_into_these_in_ωB97M-V_eV": 0.89}, {"ion pair": "e⁻ + Mo(C2Me2)(CO)5 → Mo(C2Me2)(CO)4⁻ + CO⁺ + e⁻", "eV": {"ωB97M-V": 14.34, "PBE0-D3(BJ)": 14.05, "r²SCAN-D4": 13.9, "B2GP-PLYP-D3(BJ)": 14.28}, "agreement": "They agree on its sign, and span 0.44 eV (3% of ωB97M-V's).", "of_which_eV": {"zero-point": -0.16, "spin–orbit": 0.0}}]}], "notes": ["In ωB97M-V the lowest dissociative ionisation here is e⁻ + Mo(C2Me2)(CO)5 → Mo(C2Me2)(CO)4⁺ + CO + 2 e⁻, at 7.92 eV. It's the lowest in the other methods too.", "In ωB97M-V the lowest dissociative attachment here is e⁻ + Mo(C2Me2)(CO)5 → Mo(CO)5⁻ + MeC≡CMe, at -0.68 eV. It's the lowest in the other methods too."]}, "structures": [{"species": "Mo(C2Me2)(CO)5", "spin": "singlet", "in_ωB97X-D3(BJ)": {"parts": [{"part": "Mo", "count": 1, "Hirshfeld_charge_e": 0.2}, {"part": "C2Me2", "count": 1, "distances_Å": {"Mo–C": [2.459, 2.459]}, "Hirshfeld_charge_e": 0.1}, {"part": "CO", "count": 4, "distances_Å": {"Mo–C": 2.052}, "Hirshfeld_charge_e": -0.05}, {"part": "CO", "count": 1, "distances_Å": {"Mo–C": 1.989}, "Hirshfeld_charge_e": -0.11}], "angles_degrees": {"C–Mo–C": [88, 89, 91, 176, 178], "C–Mo–C2Me2": [91, 92, 180]}, "zero_point_energy_eV": 3.497, "atoms_Å": "Mo 0.000 0.000 0.000; C -0.232 2.985 -1.753; C -0.414 2.388 -0.417; C -0.652 2.238 0.783; C -1.030 2.489 2.186; H -0.919 2.536 -2.486; H 0.795 2.837 -2.118; H -0.433 4.067 -1.705; H -1.320 3.544 2.308; H -1.878 1.857 2.488; H -0.192 2.276 2.866; C -1.002 -0.162 -1.783; O -1.549 -0.295 -2.778; C -1.730 -0.508 0.981; O -2.685 -0.819 1.527; C 1.745 0.445 -0.984; O 2.723 0.664 -1.534; C 0.444 -1.933 -0.150; O 0.701 -3.050 -0.236; C 1.038 0.029 1.769; O 1.631 0.005 2.746"}}, {"species": "Mo(C2Me2)(CO)5⁺", "spin": "doublet", "⟨S²⟩_in_ωB97M-V": 0.75, "starts_relaxed": {"by the learned potential": 28, "by DFT": 3}, "in_ωB97X-D3(BJ)": {"parts": [{"part": "Mo", "count": 1, "Hirshfeld_charge_e": 0.34, "Hirshfeld_spin": 0.56}, {"part": "C2Me2", "count": 1, "distances_Å": {"Mo–C": [2.179, 2.179]}, "Hirshfeld_charge_e": 0.16, "Hirshfeld_spin": 0.19}, {"part": "CO", "count": 2, "distances_Å": {"Mo–C": 2.077}, "Hirshfeld_charge_e": 0.07, "Hirshfeld_spin": 0.0}, {"part": "CO", "count": 2, "distances_Å": {"Mo–C": 2.127}, "Hirshfeld_charge_e": 0.11, "Hirshfeld_spin": 0.07}, {"part": "CO", "count": 1, "distances_Å": {"Mo–C": 2.157}, "Hirshfeld_charge_e": 0.14, "Hirshfeld_spin": 0.12}], "angles_degrees": {"C–Mo–C": [87, 90, 173, 180], "C–Mo–C2Me2": [90, 93, 180]}, "zero_point_energy_eV": 3.484, "atoms_Å": "Mo 0.000 0.000 0.000; C -1.032 2.827 -1.643; C -0.597 2.045 -0.458; C -0.331 2.005 0.787; C -0.238 2.706 2.092; H -1.951 2.408 -2.078; H -0.258 2.821 -2.426; H -1.226 3.869 -1.350; H -0.526 3.760 1.970; H -0.904 2.244 2.837; H 0.787 2.666 2.490; C -0.415 -0.060 -2.034; O -0.646 -0.072 -3.142; C -2.022 -0.502 0.429; O -3.098 -0.751 0.658; C 2.024 0.491 -0.431; O 3.094 0.767 -0.659; C 0.480 -2.096 -0.169; O 0.730 -3.191 -0.257; C 0.471 -0.185 2.015; O 0.723 -0.266 3.115"}}, {"species": "Mo(C2Me2)(CO)5⁻", "spin": "doublet", "⟨S²⟩_in_ωB97M-V": 0.77, "spins_relaxed": ["doublet", "quartet"], "starts_relaxed": {"by the learned potential": 24, "by DFT": 4}, "in_ωB97X-D3(BJ)": {"parts": [{"part": "Mo", "count": 1, "Hirshfeld_charge_e": 0.17, "Hirshfeld_spin": 0.23}, {"part": "C2Me2", "count": 1, "distances_Å": {"Mo–C": [3.561, 3.563]}, "Hirshfeld_charge_e": -0.06, "Hirshfeld_spin": 0.09}, {"part": "CO", "count": 4, "distances_Å": {"Mo–C": 2.028}, "Hirshfeld_charge_e": -0.21, "Hirshfeld_spin": 0.18}, {"part": "CO", "count": 1, "distances_Å": {"Mo–C": 1.935}, "Hirshfeld_charge_e": -0.26, "Hirshfeld_spin": -0.04}], "angles_degrees": {"C–Mo–C": [89, 90, 95, 170], "C–Mo–C2Me2": [84, 85, 86, 179]}, "zero_point_energy_eV": 3.423, "atoms_Å": "Mo 0.000 0.000 0.000; C -0.287 3.631 -1.716; C -0.632 3.492 -0.296; C -0.906 3.334 0.872; C -1.227 3.090 2.283; H -0.920 2.971 -2.329; H 0.760 3.336 -1.886; H -0.421 4.668 -2.061; H -1.563 4.013 2.783; H -2.022 2.334 2.369; H -0.344 2.705 2.815; C -1.075 0.065 -1.719; O -1.685 0.106 -2.706; C -1.713 -0.301 1.044; O -2.690 -0.472 1.647; C 1.634 0.629 -1.024; O 2.564 0.990 -1.618; C 0.436 -1.880 -0.141; O 0.698 -3.012 -0.227; C 0.991 0.279 1.747; O 1.549 0.442 2.753"}}], "notes_on_the_results": {"doubts": ["ωB97M-V lies 0.45 eV outside the other functionals' range for e⁻ + Mo(C2Me2)(CO)5 → Mo(CO)5⁺ + MeC≡CMe + 2 e⁻ (and over 0.3 eV for 1 more threshold), so the main value is unsure. In smaller compounds of transition metals where it did so, CCSD(T) usually lay towards the others."]}, "run_times": ["ωB97X-D3(BJ) relaxations of a neutral species, with its vibrations, and its single points in four functionals and with spin–orbit coupling, and its ions at that structure, its Hartree–Fock orbitals and its dipole in small fields, in PySCF, 2 runs (19 to 21 atoms): 1,519 to 2,157 s each on 16 vCPUs (AMD EPYC, Intel Xeon).", "search over the ions' shapes, conformers and spins, with the learned potential OrbMol-v2, 4 runs (10 to 21 atoms): 36 to 253 s each on 4 vCPUs (AMD EPYC).", "ωB97X-D3(BJ) relaxations of a cation, with its vibrations, and its single points in four functionals and with spin–orbit coupling, in PySCF, 2 runs (19 to 21 atoms): 2,062 to 5,619 s each on 16 vCPUs (AMD EPYC, Intel Xeon).", "ωB97X-D3(BJ) relaxations of an anion, with its vibrations, and its single points in four functionals and with spin–orbit coupling, in PySCF, 2 runs (19 to 21 atoms): 2,444 to 4,972 s each on 16 vCPUs (AMD EPYC, Intel Xeon).", "ωB97X-D3(BJ) relaxations of a neutral species, with its vibrations, and its single points in four functionals and with spin–orbit coupling, and its ions at that structure, its Hartree–Fock orbitals and its dipole in small fields, in PySCF (11 atoms): 2,296 s on 8 vCPUs (Intel Xeon).", "ωB97X-D3(BJ) relaxations of a cation, with its vibrations, and its single points in four functionals and with spin–orbit coupling, in PySCF (11 atoms): 4,639 s on 8 vCPUs (AMD EPYC).", "ωB97X-D3(BJ) relaxations of an anion, with its vibrations, and its single points in four functionals and with spin–orbit coupling, in PySCF (11 atoms): 5,118 s on 8 vCPUs (Intel Xeon).", "ωB97X-D3(BJ) relaxations of a neutral species, with its vibrations, and its single points in four functionals and with spin–orbit coupling, and its ions at that structure, its Hartree–Fock orbitals and its dipole in small fields, in PySCF, 2 runs (2 to 10 atoms): 21 to 196 s each on 4 vCPUs (AMD EPYC).", "ωB97X-D3(BJ) relaxations of a cation, with its vibrations, and its single points in four functionals and with spin–orbit coupling, in PySCF, 2 runs (2 to 10 atoms): 26 to 349 s each on 4 vCPUs (AMD EPYC).", "ωB97X-D3(BJ) relaxations of an anion, in PySCF, 2 runs (2 to 10 atoms): 14 to 78 s each on 4 vCPUs (AMD EPYC)."]}